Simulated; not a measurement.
{"formula": "PdPt6In", "space_group": "P4/mmm", "property": "Bader charges", "method": {"name": "r²SCAN, with Bader's analysis of the density", "program": "our DFT code", "known_error": "In our tests on over 100 crystals, our DFT code's and VASP's mean charges of an element differed by 0.01 e in the median, and by about 0.3 e at most, in perchlorates, where our DFT code's match a calculation with all the electrons."}, "notes": ["Sites are numbered by element in the order of the structure's list, and are given only where an element's atoms differ by 0.05 e or more.", "A Bader charge is not an oxidation state: in a salt it's usually smaller, and in an alloy it also counts how the atoms share the space.", "Our own script averages the atoms' charges, and gives any maximum of the density on a bond between two like atoms of a non-metal or metalloid to those atoms.", "Electrons between the atoms, as in an electride, count as an atom's unless the density has a maximum there.", "The values leave out spin–orbit coupling."], "values": {"mean_charges_e": {"Pd": 0.17, "Pt": -0.22, "In": 1.17}, "charges_of_unlike_sites_e": {"Pt1": -0.09, "Pt2": -0.36, "Pt3": -0.22}, "mean_basin_volumes_Å3": {"Pd": 13.7, "Pt": 16.5, "In": 12.5}}, "structure": {"cell": {"a": 3.98, "c": 7.911}, "sites": [["Pd", "1a", 0, 0, 0], ["Pt", "1c", 0.5, 0.5, 0], ["Pt", "1d", 0.5, 0.5, 0.5], ["Pt", "4i", 0, 0.5, 0.2466], ["In", "1b", 0, 0, 0.5]], "relaxed_in": "r²SCAN", "starting_structure": "a calculated one from the Alexandria database"}, "ground_state": {"method": "r²SCAN", "program": "our DFT code", "energy_above_hull_meV_per_atom": 13, "magnetic_order": "none"}, "run_times": {"this_property": ["Our DFT code, r²SCAN single point with Bader charges (8 atoms, 810 k-points): 24 s on 4 vCPUs (AMD EPYC)."]}}